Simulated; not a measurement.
{"formula": "Sr2Ag2NiO2Se2", "space_group": "I4/mmm", "property": "orbital make-up of the electronic states", "method": {"name": "r²SCAN, with Löwdin's projections of the states", "program": "our DFT code", "known_error": "In our tests on 61 crystals, our DFT code and VASP agreed within 0.05 eV on a centre and 1 point on a share nine times in ten, but another choice of orbitals often changes a share by 10 to 60% of itself, and typically moves a centre by 0.1 eV, or by 0.3 for an early metal's d and 0.7 for a metal's p."}, "notes": ["Our DFT code projects the states on free atoms' orbitals, made orthogonal by Löwdin's method, and our own script averages over energy, so counts and shares are approximate.", "A shell's centre is the mean energy of the middle 80% of its filled states, over all its element's atoms, and its marks are the means around their 10% and 90% points. Its count includes its share of the bonds, so a formally empty shell has one too.", "What a shell has below the lowest energy that is counted, as in the 2s bands of N, O and F, is left out, so its count can be short.", "Energies are from the valence-band top, and states are counted down to −12 eV. A shell may have gaps between its marks, so its centre is a mean and needn't be a level. Weight in a distant band can pull a mark far out, and the centre too.", "The shares of the highest filled and the lowest empty state are means over any states that are degenerate with them. Those within 0.3 eV can differ, since a flatter band nearby can outweigh that state.", "The rest of the states lies in shells that aren't named, such as most elements' outer s, or in no orbital, as between the atoms. At the lowest empty state it is so large that the named shells are a poor description. Most metals' empty p shells aren't projected on, so their neighbours' counts and shares take in part of that weight.", "The empty d shell of Sr is projected on for the shares, and not for the counts.", "The d shell of Sr is wide enough to take in part of the neighbours' states, so its weight in the filled states can be too high.", "These states are calculated without spin–orbit coupling, which would split Se 4p.", "The remaining notes are on the crystal's structure and ground state.", "r²SCAN can choose the wrong magnetic order, or give one to a crystal that really has none."], "caution": "The crystal's structure or ground state is in some doubt; see the notes after the results.", "structure": {"cell": {"a": 4.102, "c": 19.357}, "sites": [["Ag", "4d", 0, 0.5, 0.25], ["Sr", "4e", 0, 0, 0.4187], ["Ni", "2a", 0, 0, 0], ["O", "4c", 0, 0.5, 0], ["Se", "4e", 0, 0, 0.1537]], "relaxed_in": "r²SCAN", "starting_structure": "a calculated one from the Open Quantum Materials Database"}, "values": {"filled_shells": {"Ag 4d": {"electrons_per_atom": 9.9, "centre_eV": -4.07, "lower_mark_eV": -5.2, "upper_mark_eV": -2.3}, "Ni 3d": {"electrons_per_atom": 8.3, "centre_eV": -2.18, "lower_mark_eV": -4.3, "upper_mark_eV": -0.5}, "O 2p": {"electrons_per_atom": 5.3, "centre_eV": -2.54, "lower_mark_eV": -4.5, "upper_mark_eV": -0.7}, "Se 4p": {"electrons_per_atom": 5.1, "centre_eV": -2.68, "lower_mark_eV": -5.1, "upper_mark_eV": -0.8}}, "shares_within_0.3_eV_of_the_valence_band_top_percent": {"O 2p": 50, "Ni 3d": 40, "Se 4p": 5, "Ag 4d": 1, "Sr 4d": 1, "the rest": 3}, "shares_within_0.3_eV_of_the_conduction_band_bottom_percent": {"Ni 3d": 63, "Se 4p": 8, "Sr 4d": 3, "Ag 4d": 1, "O 2p": 1, "the rest": 23}, "shares_of_the_highest_filled_state_percent": {"O 2p": 62, "Ni 3d": 33, "Se 4p": 1, "the rest": 3}, "shares_of_the_lowest_empty_state_percent": {"Ni 3d": 46, "Se 4p": 7, "Sr 4d": 2, "Ag 4d": 1, "O 2p": 1, "the rest": 44}}, "ground_state": {"method": "r²SCAN", "program": "our DFT code", "energy_above_hull_meV_per_atom": 22, "magnetic_order": "antiferromagnetic"}, "notes_on_the_results": {"notes": ["The remaining notes are on the crystal's structure and ground state.", "Without a U, the gap in r²SCAN of a compound with moments on an open d shell can be several times too narrow."]}, "run_times": {"this_property": ["Our DFT code, r²SCAN single point with density of states, 2 runs (18 atoms, 180 k-points, 10×10×10 k-mesh for the density of states, spin-polarised): 2.4 to 2.6 min each on 16 vCPUs (AMD EPYC).", "Of these, the runs added for the analysis of the shells (methods run: r²SCAN) used 38 vCPU-minutes.", "Of these, the runs added for the analysis of the band edges (methods run: r²SCAN) used 42 vCPU-minutes.", "A calculation may also rest on runs that weren't added for it."]}}